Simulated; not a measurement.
{"formula": "PtCuZn3Sn2", "space_group": "P6_3/mmc", "property": "orbital make-up of the electronic states", "method": {"name": "r²SCAN, with Löwdin's projections of the states", "program": "our DFT code", "known_error": "In our tests on 61 crystals, our DFT code and VASP agreed within 0.05 eV on a centre and 1 point on a share nine times in ten, but another choice of orbitals often changes a share by 10 to 60% of itself, and typically moves a centre by 0.1 eV, or by 0.3 for an early metal's d and 0.7 for a metal's p."}, "notes": ["Our DFT code projects the states on free atoms' orbitals, made orthogonal by Löwdin's method, and our own script averages over energy, so counts and shares are approximate.", "A shell's centre is the mean energy of the middle 80% of its filled states, over all its element's atoms, and its marks are the means around their 10% and 90% points. Its count includes its share of the bonds, so a formally empty shell has one too.", "In our tests against measurement (in arXiv:1505.05245 and arXiv:2007.11150), r²SCAN put the d states of Zn and Cd 1.6 to 3.2 eV too high.", "Energies are from the Fermi level, and states are counted down to −12 eV, or −17 for Zn 3d, Sn 5s and Sn 5p. A shell may have gaps between its marks, so its centre is a mean and needn't be a level. Weight in a distant band can pull a mark far out, and the centre too.", "Densities of states are of both spins, and are converged to about 5%, except beside narrow peaks and in dips. Those at the Fermi level are averaged over about 0.1 eV, so beside a steep edge they take in its tail.", "These states are calculated without spin–orbit coupling, which would split Pt 5d and Sn 5p.", "The remaining notes are on the crystal's structure and ground state.", "r²SCAN puts grey tin, the reference for Sn, about 0.1 eV per atom too far below white tin, the metal (against the real difference in Mehl et al., arXiv:2010.07168). So a metal's formation energy can be about 0.1 eV too high for each Sn atom, as our fit to measured intermetallics also finds, with a wide scatter. That changes its energy above the hull only where elemental Sn is a competing phase."], "caution": "Some of these results are doubtful; see the notes after them.", "values": {"filled_shells": {"Pt 5d": {"electrons_per_atom": 9.1, "centre_eV": -4.21, "lower_mark_eV": -6.1, "upper_mark_eV": -2.5}, "Cu 3d": {"electrons_per_atom": 9.8, "centre_eV": -3.9, "lower_mark_eV": -4.8, "upper_mark_eV": -3.2}, "Zn 3d": {"electrons_per_atom": 10.0, "centre_eV": -8.0, "lower_mark_eV": -8.6, "upper_mark_eV": -7.5}, "Sn 5s": {"electrons_per_atom": 1.6, "centre_eV": -7.85, "lower_mark_eV": -10.5, "upper_mark_eV": -2.4}, "Sn 5p": {"electrons_per_atom": 3.0, "centre_eV": -3.81, "lower_mark_eV": -7.9, "upper_mark_eV": -0.9}}, "states_at_the_fermi_level_per_eV_per_atom": 0.25, "mean_states_per_eV_per_atom_in_ranges_from_the_fermi_level": {"−1.5 to 0 eV": 0.27, "−0.3 to 0 eV": 0.21, "0 to 0.3 eV": 0.27, "0 to 1.5 eV": 0.3}, "shares_at_the_fermi_level_percent": {"Sn 5p": 35, "Pt 5d": 10, "Sn 5s": 10, "Cu 3d": 4, "Zn 3d": 1, "the rest": 41}, "states_at_the_fermi_level_per_eV_per_atom_of_its_element": {"Pt 5d": 0.18, "Cu 3d": 0.068, "Zn 3d": 0.006, "Sn 5s": 0.085, "Sn 5p": 0.31}}, "structure": {"cell": {"a": 4.295, "c": 15.398}, "sites": [["Pt", "2a", 0, 0, 0], ["Cu", "2c", "1/3", "2/3", 0.25], ["Zn", "2d", "1/3", "2/3", 0.75], ["Zn", "4e", 0, 0, 0.1706], ["Sn", "4f", "1/3", "2/3", 0.0743]], "relaxed_in": "r²SCAN", "starting_structure": "a calculated one, made by putting other elements into a structure from the Materials Project or the Crystallography Open Database and relaxing it with the learned potential PET-OMat"}, "ground_state": {"method": "r²SCAN", "program": "our DFT code", "energy_above_hull_meV_per_atom": 49, "magnetic_order": "none"}, "notes_on_the_results": {"notes": ["Within 1.5 eV of the Fermi level the density of states, per eV and atom and averaged over about 0.1 eV, is highest (0.39) at the lower end of that range. Within 1.5 eV of the Fermi level it is lowest (0.20) at −0.25 eV.", "The rest of the states lies in shells that aren't named, such as most elements' outer s, or in no orbital, as between the atoms. At the Fermi level it is so large that the named shells are a poor description. Most metals' empty p shells aren't projected on, so their neighbours' counts and shares take in part of that weight."]}, "run_times": {"this_property": ["Our DFT code, r²SCAN single point with density of states (14 atoms, 300 k-points, 1,620-point k-mesh for the density of states): 26 s on 16 vCPUs (AMD EPYC)."]}}